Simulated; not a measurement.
{"formula": "C10H10CuN6O6", "space_group": "P-1", "property": "refractive index and optical absorption", "method": {"name": "r²SCAN+rVV10 by independent particles, moved to HSE06's gap, without excitons, local fields, phonons or spin–orbit coupling", "program": "dft", "known_error": "We have no test on magnets, and in our tests on 54 other crystals with direct gaps over 1.2 eV, it missed the refractive index measured below the gap by 3% on average."}, "notes": ["In a magnet one shift for all transitions is crude, and those within an ion's own shell, which colour many such crystals, are missing. Local fields would lower the index and the absorption most for light polarised perpendicular to its chains.", "The onsets share the error of HSE06's gap. In our tests on nine magnetic oxides of copper, HSE06's gap was always wider than the measured one, by 1.4 eV on average.", "Coordinates of k are in the reciprocal axes of the conventional cell.", "The remaining notes are on the crystal's structure and ground state.", "Without a U, the gap in r²SCAN+rVV10 of a compound with moments on an open d shell can be several times too narrow.", "r²SCAN+rVV10 can choose the wrong magnetic order, or give one to a crystal that really has none."], "caution": "The crystal's structure or ground state is in some doubt; see the notes after the results.", "structure": {"cell": {"a": 5.801, "b": 7.088, "c": 9.143, "alpha": 82.81, "beta": 82.81, "gamma": 68.45}, "sites": [["Cu", "1a", 0, 0, 0], ["C", "2i", 0.0056, 0.4301, 0.5678], ["C", "2i", 0.1259, 0.3032, 0.8078], ["C", "2i", 0.1132, 0.824, 0.3067], ["C", "2i", 0.1365, 0.4336, 0.6839], ["C", "2i", 0.2413, 0.9715, 0.304], ["O", "2i", 0.1574, 0.7496, 0.8936], ["O", "2i", 0.4584, 0.8267, 0.9566], ["O", "2i", 0.4597, 0.4386, 0.1657], ["N", "2i", -0.0038, 0.8256, 0.1873], ["N", "2i", 0.1169, 0.6982, 0.4273], ["N", "2i", 0.3942, 0.7094, 0.8944], ["H", "2i", 0.1039, 0.1215, 0.3256], ["H", "2i", 0.2171, 0.2998, 0.9053], ["H", "2i", 0.2391, 0.5341, 0.6796], ["H", "2i", 0.3396, 0.9876, 0.1963], ["H", "2i", 0.37, 0.9222, 0.3901]], "relaxed_in": "r²SCAN+rVV10", "starting_structure": "a measured one from the Crystallography Open Database"}, "values": {"refractive_index_at_long_wavelengths": 1.7, "electronic_permittivity": 2.9, "refractive_index_at_589_nm": 1.74, "refractive_index_at_589_nm_by_polarisation": {"at 45° from a": 1.61, "at 41° from b": 1.79, "at 42° from c": 1.82}, "birefringence_at_long_wavelengths": 0.189, "birefringence_at_589_nm": 0.214, "abbe_number": 26, "onset_of_direct_absorption_at_1_per_μm_eV": 3.93, "onset_above_band_gap_eV": 0.25, "onset_of_direct_absorption_at_10_per_μm_eV": 4.41, "direct_absorption_at_589_nm_per_μm": 0, "efficiency_of_an_ideal_solar_cell_0.5_μm_thick_by_direct_absorption_percent": 0.1}, "ground_state": {"method": "r²SCAN+rVV10", "program": "dft", "energy_above_hull_meV_per_atom": 442, "magnetic_order": "ferromagnetic", "kind_of_order_is_decided_in_this_method": false}, "notes_on_the_results": {"notes": ["Every transition is moved up by 1.75 eV, which makes the least direct gap 3.69 eV, as in HSE06. That is also its band gap, to within 0.02 eV.", "The transition across r²SCAN+rVV10's least direct gap, at the zone-boundary point k = (0, 0.5, 0.5), is forbidden or nearly so: its Kane energy 2|p|²/m is under 0.01 eV. The first transition at that point whose mean Kane energy is 1 eV or more lies 1.64 eV higher.", "Some polarisation reaches 1 per μm at 3.89 eV, and at 4.55 eV all of them do, a spread of 0.66 eV. The first polarisation lies at 32° from c and the last at 28° from a, 51° apart. In between, the strongest absorption falls back to 0.02 per μm, at 4.12 eV.", "Up to 11 eV, the mean ε₂, smoothed, has peaks of 1.2 at 4.5 eV, 3.5 at 5.4 eV, 3.9 at 7.5 eV and 1.0 at 9.2 eV.", "The remaining notes are on the crystal's structure and ground state.", "Its volume ends 11% smaller than in the measured structure from which it began. The calculation leaves out thermal and zero-point expansion.", "The magnetic order is undecided, since the lowest states are too close to rank with confidence."]}, "run_times": {"this_property": ["HSE06 single point with band energies (33 atoms, 24 k-points, bands at 6 k-points, spin-polarised): 64 s on 16 vCPUs (AMD EPYC).", "r²SCAN+rVV10 single point with independent-particle optics, 2 runs (33 atoms, 144 k-points, spin-polarised): 70 s (1 k-point for the optics, 44 empty bands) and 16 min (83 empty bands) on 16 vCPUs (AMD EPYC).", "Together these used 4.8 vCPU-hours."]}}